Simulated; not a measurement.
{"formula": "RbPuBr3", "space_group": "Pnma", "property": "magnetic ground state among collinear orders", "method": {"name": "r²SCAN+U (U = 1 eV on Pu)", "program": "dft", "known_error": "Our tests don't give its error for the magnetic order of a compound of Np or Pu, and it can choose the wrong order, or give one to a crystal that really has none."}, "notes": ["The moments are spins alone, and a site's is that within a sphere whose radius is about 0.4 of its atom's shortest bond.", "The values with spin–orbit coupling rest on a further run, with no atom moved and the spins started along c. All the others leave it out. A small change in an actinide's spin doesn't show that the coupling matters little.", "In our tests, r²SCAN+U put plutonium's dihalides, Pu₂Cl₅ and Pu₂Br₅ 40 to 110 meV per atom below mixtures of the metal and the trihalide. That is doubtful, since a study of the phase diagram of Pu and PuCl₃ found no lower chloride (Los Alamos report LADC-5728).", "The moments on plutonium are the spins alone, without the orbital moment, which opposes the spin and is usually as large or larger. The real moments on plutonium, and their order, may be quite different, or they may vanish. With five 5f electrons plutonium's real moment is about 1 μB at most, and with six it is zero, so a larger spin here doesn't mean a larger real moment.", "The ground state's two gaps alone don't show whether spin–orbit coupling has inverted the bands.", "With spin–orbit coupling a gap in r²SCAN+U is usually too narrow, unless the bands are inverted, so it needn't be nearer the real one than the gap without."], "caution": "Some of these results are doubtful; see the notes after them.", "values": {"magnetic_order": "ferromagnetic", "kind_of_order_is_decided_in_this_method": false, "net_moment_μB_per_formula_unit": 6.0, "magnetisation_T": 0.4, "site_moments_μB": {"Pu": 5.58}, "with_spin_orbit": {"sizes_of_spin_moments_μB": {"Pu": 5.42}, "net_spin_moment_μB_per_formula_unit": 5.87}, "without_it_on_the_same_k_points": {"sizes_of_spin_moments_μB": {"Pu": 5.58}, "net_spin_moment_μB_per_formula_unit": 6.0}, "list_of_orders": [{"order": "spins opposed in none of the Pu–Pu pairs at 4.67 Å, none at 4.82 Å, none at 5.15 Å and all at 8.67 Å", "energy_meV_per_magnetic_atom": -0.8}, {"order": "parallel spins", "energy_meV_per_magnetic_atom": 0}, {"order": "spins opposed in none of the Pu–Pu pairs at 4.67 Å, none at 4.82 Å, all at 5.15 Å and half at 8.67 Å", "energy_meV_per_magnetic_atom": 2.1}, {"order": "spins opposed in none of the Pu–Pu pairs at 4.67 Å, half at 4.82 Å, half at 5.15 Å and half at 8.67 Å", "energy_meV_per_magnetic_atom": 3.5}, {"order": "spins opposed in all of the Pu–Pu pairs at 4.67 Å, half at 4.82 Å, half at 5.15 Å and all at 8.67 Å", "energy_meV_per_magnetic_atom": 10.9}]}, "structure": {"cell": {"a": 8.214, "b": 4.67, "c": 18.439}, "sites": [["Rb", "4c", 0.1329, 0.25, 0.198], ["Pu", "4c", 0.2621, 0.25, 0.957], ["Br", "4c", 0.1753, 0.25, 0.7983], ["Br", "4c", 0.3691, 0.25, 0.5517], ["Br", "4c", 0.5112, 0.25, 0.0894]], "relaxed_in": "r²SCAN+U (U = 1 eV on Pu)", "starting_structure": "a calculated one from the Alexandria database"}, "ground_state": {"method": "r²SCAN+U", "program": "dft", "energy_above_hull_meV_per_atom": 0}, "notes_on_the_results": {"notes": ["By their coarse meshes of k-points, the list's energies can be several meV off.", "The crystal's relaxation moved far from the starting structure.", "The lowest calculated mixture of competing phases rests on the fitted energy of Pu, with which that metal's compounds can be off by 1 eV for each of its atoms. Alloys and other metal-rich compounds of Pu are left out in r²SCAN+U, and one of them might lower the mixture.", "The magnetic order is undecided, since the lowest states are too close to rank with confidence. One of them has opposed spins and no net moment, and the values are for another.", "This is the lowest state found from 16 collinear starts. The list's distances and energies, per Pu, are from rougher runs with fewer k-points, on the structure relaxed from parallel spins. With the full k-points, and relaxed only where that promised a gain, the best other state lies 0.1 meV per Pu higher. The gap depends on the order: in r²SCAN+U and on the same k-points, another state, with opposed spins and no net moment, has a gap that is 0.09 eV wider. In the rougher runs, an opposed order at +2.1 meV per Pu has a gap in r²SCAN+U that is 0.15 eV wider than parallel spins'. The list leaves out further states, from +3.6 up.", "The electrons with a U may settle in several states, and this is the lowest that a search found in this cell."]}}